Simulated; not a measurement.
{"formula": "Ba8Rh3Au2", "space_group": "C2/m", "property": "Mössbauer parameters", "of": {"nucleus": "197Au"}, "method": {"name": "r²SCAN", "program": "dft", "known_error": "Those of linear gold(I) were 11 to 38% too small, and those of square-planar gold(III) up to 1.9 mm/s off, most of all where the measured one is near zero. These runs use the DFT code's usual PAW data, as the ground state did."}, "notes": ["The hyperfine field rests on the calculated magnetic order, leaves out its orbital and dipolar parts, which can be as large, and isn't given as a value. It has hardly been tested at this nucleus, and may be several times off.", "Spin–orbit coupling is left out, which can move the gradients at and beside Au. In our tests it moved some heavy elements' by next to nothing, and Bi's in Bi₂Se₃ by over half.", "The gradients are those of the magnetic state, whose order, uneven filling of the orbitals or slight distortion can give a site a gradient or an asymmetry that the structure's symmetry forbids.", "The line was fitted to shifts from −1.47 to +2.45 mm/s, so one outside that range may be further off.", "The remaining notes are on the crystal's structure and ground state.", "r²SCAN can give a metal moments that are too large, or that the real one lacks, and can choose the wrong order."], "caution": "The crystal's structure or ground state is in some doubt; see the notes after the results.", "values": {"sites": {"Au": {"isomer_shift_mm_per_s": null, "quadrupole_splitting_mm_per_s": 0.55, "Vzz_1e21_V_per_m2": 5.03, "asymmetry": 0.43, "Vzz_axis": "along b", "contact_hyperfine_field_T": null}}}, "structure": {"cell": {"a": 15.029, "b": 9.117, "c": 7.709, "beta": 90.58}, "sites": [["Ba", "4i", 0.1091, 0, 0.3287], ["Ba", "4i", 0.3886, 0, 0.6474], ["Ba", "8j", 0.1157, 0.2394, 0.8308], ["Rh", "2a", 0, 0, 0], ["Rh", "4h", 0, 0.2613, 0.5], ["Au", "4i", 0.2565, 0, 0.999]], "relaxed_in": "r²SCAN", "starting_structure": "a calculated one from the Alexandria database"}, "ground_state": {"method": "r²SCAN", "program": "dft", "energy_above_hull_meV_per_atom": 33, "magnetic_order": "ferromagnetic", "kind_of_order_is_decided_in_this_method": false}, "notes_on_the_results": {"notes": ["The parameters are for atoms at rest. Velocities are for the γ ray of 77.3 keV. The splitting has the sign of eQVzz, for the ground level's tabulated quadrupole moment Q of +547 mb (Stone, IAEA, INDC(NDS)-0833, 2021).", "At Au the isomer shift comes out as +8.52 mm/s.", "At Au the calculation gives a contact hyperfine field of +14.4 T, counted as positive along the crystal's net spin moment.", "By Löwdin's projections in the DFT code, Au's d orbitals hold 9.74 electrons, and dxy + dx²−y² − (dxz + dyz)/2 − dz² is −0.01, with z along the axis of Vzz. These counts move charge from anions to cations, so they compare only between sites with like neighbours, and to about 0.03 electron. A positive imbalance makes Vzz more positive, but uneven p orbitals, which aren't counted, often outweigh it.", "The isomer shift is against a source in Pt, from the density at the nucleus by a straight line that is fitted to the measured shifts of 12 sites. It misses those by nearly a fifth of their range, so the shift isn't given as a value.", "The remaining notes are on the crystal's structure and ground state.", "The magnetic order is undecided, since no order with opposed spins was tried."]}, "run_times": {"this_property": ["r²SCAN single point with electric field gradients (13 atoms, 360 k-points, spin-polarised): 4.0 min on 16 vCPUs (Intel Xeon).", "r²SCAN single point with electric field gradients on a coarser k-mesh as a check (13 atoms, 192 k-points, spin-polarised): 3.5 min on 16 vCPUs (Intel Xeon).", "r²SCAN single point (13 atoms, 192 k-points, spin-polarised): 2.3 min on 16 vCPUs (Intel Xeon).", "Together these used 2.6 vCPU-hours."]}}